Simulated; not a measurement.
{"formula": "C13H13N3O2", "space_group": "P2_1", "property": "band gap", "method": {"name": "HSE06, without phonons or spin–orbit coupling, but for the values that name the coupling", "program": "dft", "known_error": "In our tests on crystals of molecules or rare-gas atoms, HSE06's gap was 2 to 4.6 eV narrower than our G₀W₀'s and 3.8 narrower than one measured band gap, though 0.3 above one edge of absorption."}, "notes": ["Coordinates of k are in the reciprocal axes of the conventional cell."], "caution": "The crystal's structure or ground state is in some doubt; see the notes after the results.", "structure": {"cell": {"a": 9.696, "b": 5.532, "c": 11.72, "beta": 108.75}, "sites": [["C", "2a", 0.0178, -0.0485, 0.28], ["C", "2a", -0.0005, 0.0781, 0.6208], ["C", "2a", 0.0743, 0.7916, 0.3748], ["C", "2a", 0.115, 0.4018, 0.8087], ["C", "2a", 0.1312, 0.0275, 0.7093], ["C", "2a", 0.1765, 0.5779, 0.9059], ["C", "2a", 0.1904, 0.1895, 0.8025], ["C", "2a", 0.3315, 0.5, 0.2496], ["C", "2a", 0.3455, 0.1102, 0.1408], ["C", "2a", 0.3988, 0.6666, 0.3384], ["C", "2a", 0.409, 0.2955, 0.2368], ["C", "2a", 0.4505, 0.7655, 0.683], ["C", "2a", 0.4606, 0.1197, 0.5865], ["H", "2a", -0.0207, 0.6775, 0.9188], ["H", "2a", 0.045, 0.4514, 0.4525], ["H", "2a", 0.0749, 0.1183, 0.2762], ["H", "2a", 0.1316, 0.8498, 0.0051], ["H", "2a", 0.1749, 0.8342, 0.446], ["H", "2a", 0.1881, 0.8613, 0.7051], ["H", "2a", 0.2213, 0.5284, 0.1895], ["H", "2a", 0.2924, 0.1485, 0.8722], ["H", "2a", 0.361, 0.7406, 0.014], ["H", "2a", 0.3439, 0.8303, 0.3499], ["H", "2a", 0.3881, 0.5346, 0.9093], ["H", "2a", 0.3888, 0.6051, 0.6899], ["H", "2a", 0.4052, 0.2466, 0.5156], ["O", "2a", 0.2088, 0.0995, 0.0964], ["O", "2a", 0.4334, 0.9752, 0.1115], ["N", "2a", 0.0889, 0.707, 0.9478], ["N", "2a", 0.3186, 0.609, 0.9491], ["N", "2a", 0.3862, 0.9214, 0.5954]], "relaxed_in": "r²SCAN+rVV10", "starting_structure": "a measured one from the Crystallography Open Database"}, "values": {"band_gap_eV": 4.76, "gap_type": "indirect", "valence_top_at": "zone-boundary point k = (0.5, 0.5, 0)", "conduction_bottom_at": "Γ", "least_direct_gap_eV": 4.84, "least_direct_gap_at": "Γ", "band_gap_with_spin_orbit_eV": 4.76}, "ground_state": {"method": "r²SCAN+rVV10", "program": "dft", "energy_above_hull_meV_per_atom": 164, "band_gap_eV": 3.7, "magnetic_order": "none"}, "notes_on_the_results": {"notes": ["Spin–orbit coupling doesn't change the gap in r²SCAN on this structure, and so is taken not to change HSE06's.", "The remaining notes are on the crystal's structure and ground state.", "The crystal's relaxation moved far from the starting structure.", "Its volume ends 8% smaller and its cell's c ends 6% shorter than in the measured structure from which it began. The calculation leaves out thermal and zero-point expansion."]}, "run_times": {"this_property": ["HSE06 single point with band energies (62 atoms, 12 k-points, bands at 6 k-points): 38 s on 16 vCPUs (Intel Xeon).", "r²SCAN single point, 2 runs (62 atoms): 11 s (18 k-points) and 32 s (72 k-points) on 16 vCPUs (Intel Xeon).", "r²SCAN single point with band energies, 3 runs (62 atoms, 18 k-points): from 8 s (bands at 10 k-points) to 31 s (bands at 56 k-points) on 16 vCPUs, summing to 54 s.", "r²SCAN+SOC single point with band energies (62 atoms, 18 k-points, with a search for the band edges over many further k-points): 2.2 min on 16 vCPUs (Intel Xeon).", "Together these used 71 vCPU-minutes.", "Of these, the runs added for a study of the band edges with spin–orbit coupling (methods run: r²SCAN, r²SCAN+SOC) used 61 vCPU-minutes.", "A calculation may also rest on runs that weren't added for it."]}}